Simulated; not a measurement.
{"formula": "LaAg3Ga", "space_group": "Cmcm", "property": "plasma frequency and Fermi velocity", "method": {"name": "r²SCAN", "program": "The DFT code and BoltzTraP2 26.3.1", "known_error": "In our tests on 28 metals, its plasma frequencies missed the measured ones by 13% in the median and were mostly too high, most of all in the magnets Fe and FeSn, at 1.7 and 2.6 times the measured."}, "notes": ["BoltzTraP2 interpolated the bands from 2964 irreducible k-points. The sums over the Fermi surface are at 300 K, without spin–orbit coupling. The plasma frequency is Drude's, unscreened. All electrons are taken to have one mean free path λ, which isn't calculated. Correlations that make electrons heavier are left out."], "values": {"plasma_frequency_eV": 3.94, "rms_fermi_velocity_1e5_m_per_s": 5.06, "resistivity_times_mean_free_path_1e-16_ohm_m2": 17.2, "lowest_plasma_frequency_eV": 3.65, "highest_plasma_frequency_eV": 4.26, "resistivity_times_mean_free_path_along_best_axis_1e-16_ohm_m2": 15.1, "resistivity_times_mean_free_path_along_worst_axis_1e-16_ohm_m2": 18.7}, "structure": {"cell": {"a": 5.995, "b": 11.79, "c": 6.158}, "sites": [["La", "4c", 0, 0.2517, 0.25], ["Ag", "4c", 0, 0.6494, 0.25], ["Ag", "8e", 0.2483, 0, 0], ["Ga", "4c", 0, 0.8685, 0.25]], "relaxed_in": "r²SCAN", "starting_structure": "a calculated one from the Alexandria database"}, "ground_state": {"method": "r²SCAN", "program": "dft", "energy_above_hull_meV_per_atom": 81, "magnetic_order": "none"}, "notes_on_the_results": {"notes": ["The plasma frequency is 4.26 eV along b, 3.90 along a and 3.65 along c, with a root mean square of 3.94. On their own k-mesh, these sums have 0.51 states per eV and atom at the Fermi level.", "The resistivity times λ is 15.1 × 10⁻¹⁶ Ω m² along b, 18.3 along a and 18.7 along c, with a harmonic mean of 17.2."]}, "run_times": {"this_property": ["r²SCAN single point with band energies, 11 runs (10 atoms, 200 k-points): from 9 s (bands at 170 k-points) to 69 s (bands at 1,156 k-points) on 16 vCPUs, summing to 4.5 min.", "BoltzTraP2, band interpolation and Boltzmann transport, 5 runs (10 atoms, 6 bands): from 3 s (70 irreducible k-points) to 53 s (2,964 irreducible k-points) on 4 vCPUs (AMD EPYC), summing to 76 s.", "Together these used 78 vCPU-minutes."]}}